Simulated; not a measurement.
{"formula": "Mg2PdGa", "space_group": "P6_3/mmc", "property": "relaxed structure and formation energy", "method": {"name": "r²SCAN", "program": "dft", "known_error": "On alloys and other crystals with few anions or none in our tests, it missed measured formation enthalpies by 0.05 eV per atom and volumes by 1.5% on average. Its competing phases and elements may have used one too. Put on one zero, their energies agreed within 0.13 meV per atom in nine of ten, but about one magnetic run in fifty ended in another state."}, "notes": ["A learned potential took the relaxation's first steps, and DFT finished it. No distortion of lower symmetry was looked for, except any that an order of spins or orbitals brings, so the crystal may be unstable against one.", "The hull is built from a list of measured and predicted phases of these elements, in the same method. Most of those were relaxed by a learned potential and then loosely by DFT, which in a few left the potential's cell as it was.", "In our tests the cohesive energies of 22 transition metals missed by 0.4 eV per atom on average, and a compound carries its elements' errors in proportion.", "The states at the Fermi level are averaged over about 0.1 eV."], "structure": {"cell": {"a": 4.371, "c": 8.682}, "sites": [["Mg", "4f", "1/3", "2/3", 0.584], ["Pd", "2c", "1/3", "2/3", 0.25], ["Ga", "2b", 0, 0, 0.25]], "relaxed_in": "r²SCAN", "before_relaxation": {"source": "a calculated one from the Open Quantum Materials Database", "space_group": "P6_3/mmc", "cell": {"a": 4.428, "c": 8.631}, "sites": [["Mg", "4f", "1/3", "2/3", 0.5823], ["Pd", "2c", "1/3", "2/3", 0.25], ["Ga", "2b", 0, 0, 0.25]]}}, "values": {"formation_energy_eV_per_atom": -0.504, "energy_above_hull_meV_per_atom": 0, "cohesive_energy_eV_per_atom": 3.09, "band_gap_eV": 0.0, "states_at_fermi_level_per_eV_per_atom": 0.27, "unenhanced_sommerfeld_coefficient_mJ_per_K2_per_mol_of_atoms": 0.64, "density_g_per_cm3": 5.2, "volume_Å3_per_atom": 17.96, "magnetic_order": "none", "dimensions_of_bonding": 3, "is_polar": false, "nearest_neighbours_Å": {"Pd–Ga": 2.52, "Mg–Mg": 2.88}, "neighbours": {"Mg": "4 Mg (1 at 2.88 and 3 at 2.91 Å), 4 Pd (1 at 2.90 and 3 at 2.91 Å) and 3 Ga at 2.91 Å", "Pd": "3 Ga at 2.52 Å and 8 Mg (2 at 2.90 and 6 at 2.91 Å)", "Ga": "3 Pd at 2.52 Å and 6 Mg at 2.91 Å"}, "lowest_mixture_of_other_formulas": [{"formula": "Mg3Pd2Ga", "space_group": "Fd-3m", "share_of_atoms": 0.75, "formation_energy_eV_per_atom": -0.602, "structure_is_by_analogy": true}, {"formula": "MgGa", "space_group": "Cmcm", "share_of_atoms": 0.25, "formation_energy_eV_per_atom": -0.173, "structure_is_by_analogy": true}], "energy_above_that_mixture_meV_per_atom": -9}, "notes_on_the_results": {"notes": ["The formation energy is relative to hcp Mg, fcc Pd (ferromagnetic in r²SCAN, unlike the real metal; the moments lower it by about 10 meV per atom) and α-Ga.", "Learned potentials relaxed some other structures of this formula and put them higher, and DFT didn't calculate them. The nearest is in space group Fm-3m, and is estimated to lie about 80 meV per atom higher.", "The relaxed crystal is itself among the listed phases, one from OQMD.", "No moments survive from a start with parallel spins."]}, "run_times": {"relaxation_and_ground_state": ["The learned potential PET-MAD, first guess at the structure, which DFT may not use (8 atoms): 10 s on 4 vCPUs (AMD EPYC).", "r²SCAN single point, 4 runs (8 atoms): from 8 s (256 k-points, light settings) to 13 s (256 k-points, spin-polarised, light settings) on 4 vCPUs (AMD EPYC), summing to 39 s.", "r²SCAN relaxation (8 atoms, 405 k-points, 6 steps): 25 s on 4 vCPUs (AMD EPYC).", "r²SCAN relaxation (8 atoms, 726 k-points, 6 steps): 9 s on 16 vCPUs (AMD EPYC).", "r²SCAN single point with band energies (8 atoms, 405 k-points, bands at 147 k-points): 36 s on 4 vCPUs (AMD EPYC).", "Together these used 9.7 vCPU-minutes."]}}